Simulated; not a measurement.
{"what": "The passage of one Na atom through monolayer h-BN with a six-atom hole (one ring) whose 6 rim atoms each carry one H.", "series": ["Metals through monolayer h-BN with a six-atom hole (one ring) whose 6 rim atoms each carry one H (the metal changes)", "Na through openings in monolayer h-BN (the opening changes)", "Na through sheets with a six-atom hole (one ring) whose 6 rim atoms each carry one H (the sheet changes)"], "method": "Plane-wave PAW DFT in our DFT code, with a smooth cutoff about 510 eV, Gaussian smearing of 0.01 eV, a dipole correction and a search for lower electronic states at each minimum and top. Structures, and every value that names no other method, are from r²SCAN+rVV10 on Γ alone, at its own lattice constant. The values of HSE06+rVV10, rev-vdW-DF2, RPBE are single points at those structures, and not their own minima or saddles. HSE06's rVV10 has our DFT code's own fitted damping. RPBE has no dispersion. The periodic cell is neutral, with one guest, and the sheet free-standing, with no substrate, metal film or field. Energies are static, with no zero-point or thermal terms, and with collinear spin and no spin–orbit coupling.", "search": "The learned potential PET-MAD-S 1.6 proposed the structures: it dropped the atom on up to ten spots of each face (or of one, where they're alike) and put it at 16 random places in the sheet, all within 3.5 Å of the defect's middle, and relaxed 12 ways through, of which 1 had its minima relaxed in DFT. The minima and tops given here were then relaxed in r²SCAN+rVV10, with every atom free and the cell fixed, the tops by a climbing elastic band. The atom was also dropped into the widest channel in r²SCAN+rVV10 itself. The path is the lowest over all those hops, which may be joined through copies by symmetry. Hops that looked far lower than the highest weren't climbed. No path was tried on which the atom stays behind in place of one of the sheet's, so a lower route may exist.", "lab_check": "The barriers are unchecked, as we found no measured one for a metal's passage through a known opening. Against related measurements, mostly on supported sheets or bulk crystals, r²SCAN+rVV10 missed two of our marks. Taking a top under the free atom's energy plus 0.3 eV as passable, it gave 4 of 5 reported outcomes (3 of them inferred with DFT's help), but not the only one that was blocked, Au at bilayer silica. For K on graphene it gave a binding 46% (0.46 eV) stronger, and a height just over 7% lower, than those on graphite, against marks of 25% and 7%. It met our marks on 6 bond lengths in graphene's holes (1.2% off on average; 4 are EXAFS fits of N-doped carbon powders) and on adatoms' sites and magnetism (5 of 6 right, but not Co's site).", "known_errors": "The search can miss a lower path or minimum. A second one, with other random starts and twice the effort, moved 5 of 58 random cases' barriers by over 0.1 eV: one down by 0.4 eV (53%), and four up by 8 to 14%. Another learned potential led DFT to a barrier over 0.1 eV lower in 2 of 27 (by 4 to 5%), and to such a deeper minimum in 1 of 28 (by 7% of its binding). Cells about twice as large moved 10 barriers by 0.05 eV on average (1.5% of their mean, but 45% of the smallest), and their binding energies by up to 7%, though the cases that depend most on the k-mesh weren't among them. In 4 cases VASP, on the same structures, differed by up to 0.02 eV in the barrier (at most 8%) and up to 0.13 eV in the binding energy (29% of that one).", "definitions": "A minimum counts if the guest has pulled none of the sheet's atoms from its place and lies within 4.3 Å of the defect's axis, or else only where no other was found. A landing is the lowest such one that an atom dropped from that side relaxed into, which can lie within the sheet, or at which the proposed paths stopped at over 0.5 Å from the middle on that side, if the way from there has the same top. A barrier is the path's top over that landing, so it leaves out the energy to get away again afterwards. The binding energy is the free atom's and the empty sheet's, less that of the deepest minimum that counts, which needn't lie on the path. A height is over the sheet's middle plane, as that lies about the atom. The solid metal is bcc Na.", "empty_sheet": {"cell": "B33N33H6", "unstrained_lattice_constant_A": 2.499, "faces_are_alike": true, "widest_straight_channel_radius_to_the_nuclei_A": 1.73, "buckling_A": 0.03, "cell_moment_muB": {"r²SCAN+rVV10": 0.0, "HSE06+rVV10": 0.0, "rev-vdW-DF2": 0.0, "RPBE": 0.0}, "highest_filled_and_lowest_empty_level_from_the_upper_vacuum_eV": {"r²SCAN+rVV10": [-6.09, -1.19], "HSE06+rVV10": [-6.64, -1.07]}, "about": "This is the lowest form that was found from starts near the plain cut. One whose atoms have hopped to other sites could be lower.", "largest_move_as_the_opening_relaxed_A": 0.18}, "free_atom_moment_muB": {"r²SCAN+rVV10": 1.0, "HSE06+rVV10": 1.0, "rev-vdW-DF2": 1.0, "RPBE": 1.0}, "energies": {"barrier_from_above_eV": {"r²SCAN+rVV10": 1.12, "HSE06+rVV10": 1.33, "rev-vdW-DF2": 1.17, "RPBE": 1.11}, "binding_energy_eV": {"r²SCAN+rVV10": 0.17, "HSE06+rVV10": 0.15, "rev-vdW-DF2": 0.16, "RPBE": -0.01}, "top_over_the_free_atom_eV": {"r²SCAN+rVV10": 0.95, "HSE06+rVV10": 1.18, "rev-vdW-DF2": 1.01, "RPBE": 1.12}, "deepest_minimum_over_the_solid_metal_eV": {"r²SCAN+rVV10": 0.96}, "top_over_the_solid_metal_eV": {"r²SCAN+rVV10": 2.08}, "deepest_minimum_over_an_adatom_on_the_perfect_sheet_eV": {"r²SCAN+rVV10": -0.03, "HSE06+rVV10": -0.01, "rev-vdW-DF2": -0.01, "RPBE": -0.01}, "top_over_an_adatom_on_the_perfect_sheet_eV": {"r²SCAN+rVV10": 1.09, "HSE06+rVV10": 1.32, "rev-vdW-DF2": 1.16, "RPBE": 1.1}}, "agreement": {"barrier_from_above": "The 4 functionals span 0.22 eV (20% of r²SCAN+rVV10's value), and agree on the sign.", "binding_energy": "The 4 functionals span 0.18 eV (106% of r²SCAN+rVV10's value), and differ in sign.", "top_over_the_free_atom": "The 4 functionals span 0.23 eV (24% of r²SCAN+rVV10's value), and agree on the sign."}, "rates": {"about": "log₁₀ of the passages a second of an atom at the upper landing, by Arrhenius's law with an assumed, and not calculated, attempt frequency of 10¹³ per second. It leaves out getting away on the far side, and the atom's leaving by easier ways.", "at_100_C": {"r²SCAN+rVV10": -2.1, "HSE06+rVV10": -5.0, "rev-vdW-DF2": -2.8, "RPBE": -2.0, "spread_in_decades": 3.0}, "at_400_C": {"r²SCAN+rVV10": 4.6, "HSE06+rVV10": 3.0, "rev-vdW-DF2": 4.2, "RPBE": 4.7, "spread_in_decades": 1.6}}, "landing_from_above": {"height_A": 3.14, "nearest_neighbours_A": {"H": [3.65, 3.65, 3.66, 3.71, 3.72, 3.72], "B": [4.28, 4.31, 4.32], "N": [4.3]}, "guest_hirshfeld_moment_muB": 0.78, "guest_bader_charge_e": 0.14, "largest_move_of_a_sheet_atom_A": 0.15, "cell_moment_muB": {"r²SCAN+rVV10": 1.0, "HSE06+rVV10": 1.0, "rev-vdW-DF2": 1.0, "RPBE": 1.0}, "highest_filled_and_lowest_empty_level_from_the_upper_vacuum_eV": {"r²SCAN+rVV10": [-3.13, -1.91], "HSE06+rVV10": [-3.23, -1.98]}}, "top_of_the_path": {"height_A": 0.11, "nearest_neighbours_A": {"H": [2.07, 2.12, 2.12, 2.16, 2.29], "B": [2.66]}, "guest_hirshfeld_moment_muB": 0.2, "guest_bader_charge_e": 0.76, "largest_move_of_a_sheet_atom_A": 1.26, "cell_moment_muB": {"r²SCAN+rVV10": 1.0, "HSE06+rVV10": 1.0, "rev-vdW-DF2": 1.0, "RPBE": 1.0}, "highest_filled_and_lowest_empty_level_from_the_upper_vacuum_eV": {"r²SCAN+rVV10": [-2.45, -1.51], "HSE06+rVV10": [-2.62, -1.43]}, "energy_of_bending_the_sheet_alone_eV": 1.01}, "path": {"about": "From above to below, in r²SCAN+rVV10. Energies count from the landing from above, and the images' include the smearing's entropy.", "steps": [{"minimum_eV": 0.0, "height_A": 3.14, "nearest_neighbours_A": {"H": [3.65, 3.65, 3.66, 3.71, 3.72, 3.72], "B": [4.28, 4.31, 4.32], "N": [4.3]}}, {"hop": "climbed", "top_eV": 1.12, "images_height_A": [3.14, 2.71, 1.76, 1.24, 0.11, -1.21, -2.31, -3.04, -3.14], "images_eV": [0.0, 0.03, 0.48, 0.84, 1.12, 0.58, 0.07, 0.01, 0.0], "images_cell_moment_muB": [1.0, 1.0, 1.0, 1.0, 1.0, 1.0, 1.0, 1.0, 1.0]}, {"minimum_eV": 0.0, "height_A": -3.14, "nearest_neighbours_A": {"H": [3.65, 3.65, 3.66, 3.71, 3.72, 3.72], "B": [4.28, 4.31, 4.32], "N": [4.3]}}], "crosses_this_far_from_the_axis_A": 0.3}, "structures": {"about": "Cartesian positions in Å, from r²SCAN+rVV10, of the guest and of 24 of the sheet's atoms about its way.", "cell": [[14.996, 0.0, 0.0], [-7.498, 12.987, 0.0], [0.0, 0.0, 14.0]], "empty": ["B -1.25 3.62 0.00", "N 0.00 2.95 0.00", "B 2.51 -2.89 0.01", "N 2.56 -1.48 0.01", "B 2.53 1.46 0.01", "N 3.75 0.73 0.01", "B 1.25 3.62 0.00", "N 2.51 2.89 0.01", "B 3.76 -0.72 0.01", "N -3.75 0.73 -0.01", "B -2.51 -2.89 -0.01", "N -1.25 -3.62 -0.01", "B -3.76 -0.72 -0.01", "N -2.56 -1.48 -0.02", "B -2.53 1.46 -0.01", "N -2.51 2.89 0.00", "B 0.00 -2.92 0.00", "N 1.25 -3.62 0.00", "H 0.00 -1.73 -0.01", "H -1.69 -0.97 -0.02", "H -1.50 0.86 -0.01", "H 0.00 1.95 0.01", "H 1.50 0.86 0.01", "H 1.69 -0.97 0.02"], "landing_from_above": ["Na 0.04 0.05 3.11", "B -1.25 3.62 -0.03", "N 0.00 2.95 -0.06", "B 2.51 -2.89 -0.02", "N 2.56 -1.48 -0.04", "B 2.53 1.46 -0.07", "N 3.75 0.73 -0.04", "B 1.25 3.62 -0.04", "N 2.51 2.89 -0.04", "B 3.76 -0.72 -0.03", "N -3.75 0.73 -0.01", "B -2.51 -2.89 0.01", "N -1.25 -3.62 0.00", "B -3.76 -0.72 0.00", "N -2.56 -1.48 0.00", "B -2.53 1.46 -0.04", "N -2.51 2.89 -0.02", "B 0.00 -2.92 -0.03", "N 1.25 -3.62 -0.01", "H 0.00 -1.73 -0.09", "H -1.69 -0.97 -0.02", "H -1.50 0.86 -0.10", "H 0.00 1.95 -0.08", "H 1.50 0.86 -0.14", "H 1.69 -0.97 -0.07"], "top_of_the_path": ["Na -0.13 0.23 0.11", "B -1.27 3.62 -0.14", "N -0.02 2.97 -0.47", "B 2.50 -2.90 -0.10", "N 2.56 -1.50 -0.38", "B 2.58 1.49 -0.65", "N 3.77 0.73 -0.47", "B 1.25 3.63 -0.41", "N 2.52 2.90 -0.51", "B 3.77 -0.73 -0.36", "N -3.76 0.71 0.37", "B -2.52 -2.91 0.48", "N -1.25 -3.62 0.40", "B -3.79 -0.72 0.47", "N -2.61 -1.51 0.73", "B -2.48 1.45 0.39", "N -2.48 2.89 0.07", "B 0.01 -2.95 0.39", "N 1.25 -3.61 0.09", "H 0.06 -1.79 0.71", "H -1.80 -1.02 1.06", "H -1.65 1.09 1.22", "H -0.13 2.10 -0.97", "H 1.58 0.90 -0.94", "H 1.71 -1.05 -0.68"]}, "run_times": ["relaxation with r²SCAN+rVV10 in our DFT code (2 atoms): 4 s on 8 vCPUs (AMD EPYC).", "starting structures, relaxed by the learned potential PET-MAD-S 1.6 (72 atoms): 82 s on 4 vCPUs (AMD EPYC).", "r²SCAN+rVV10 relaxations in our DFT code, with searches for lower electronic states, 9 runs (72 to 73 atoms): 33 to 187 s each on 16 vCPUs (AMD EPYC).", "a search for resting places and paths, by the learned potential PET-MAD-S 1.6 (73 atoms): 807 s on 8 vCPUs (AMD EPYC).", "r²SCAN+rVV10 climbing elastic band in our DFT code, with a search for lower electronic states at its top (73 atoms): 993 s on 16 vCPUs (AMD EPYC).", "single points in our DFT code, with searches for lower electronic states, by r²SCAN+rVV10, rev-vdW-DF2, RPBE, 4 runs (1 to 73 atoms): 56 to 161 s each on 16 vCPUs (AMD EPYC).", "HSE06+rVV10 single point in our DFT code, started from r²SCAN+rVV10's, with searches for lower electronic states, 4 runs (1 to 73 atoms): 15 to 22 s each on one H200.", "single points in our DFT code, with searches for lower electronic states, by r²SCAN+rVV10 (72 atoms): 32 s on 16 vCPUs (AMD EPYC).", "r²SCAN+rVV10 relaxation of the solid metal in our DFT code (1 atoms): 18 s on 8 vCPUs (AMD EPYC)."]}